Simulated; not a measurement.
{"property": "core-level binding energies and their shifts (XPS)", "surface": "α-cristobalite SiO₂(101) with 4.9 single silanols per nm²", "species": "What this step leaves on the surface.", "step": "First ligand exchange, on α-cristobalite SiO₂(101) with 4.9 single silanols per nm²: InMe₃ binds at O–H and loses Me as CH₄", "equation": "O–H* + InMe₃ → O–InMe₂* + CH₄", "notation": "A star marks what is bound to the surface. Me is methyl.", "molecules": ["InMe₃, trimethylindium (TMIn)", "CH₄, methane"], "structure_from": "r²SCAN+rVV10 in our DFT code relaxed it, after a search with a learned potential. In that functional the step's energy is -1.93 eV, where a negative one is downhill. That doesn't show that the step occurs, and the product may have lower forms.", "series": ["Core levels after a step on several surfaces: InMe₃ binds at X–H and loses Me as CH₄, changing the surface", "Core levels after a step on α-cristobalite SiO₂(101) with 4.9 single silanols per nm²: MMe₃ binds at O–H and loses Me as CH₄, changing the central atom M", "Core levels after a step on α-cristobalite SiO₂(101) with 4.9 single silanols per nm²: InL₃ binds at O–H and loses L as HL, changing the ligand L", "Core levels after a step on α-cristobalite SiO₂(101) with 4.9 single silanols per nm²: a precursor of In binds at O–H and loses Me as CH₄, changing the rest of the precursor", "Core levels after a step on α-cristobalite SiO₂(101) with 4.9 single silanols per nm²: InMe₃ loses one Me after another, the first as it arrives from the gas, changing the number of ligands already lost"], "slab": "The slab was cut from the bulk crystal, with two sheets of tetrahedra. Its lowest layers are held at the bulk's places, and their cut bonds are capped with H. Its top was annealed with the learned potential PET-MAD-S 1.6, and r²SCAN+rVV10 then chose among several forms. Here its cell has 64 O, 32 Si, 21 H, In and 2 C in all, on 1.63 nm², which makes 0.61 of the added species per nm².", "definition": "A binding energy is the energy that takes one electron out of that atom's core shell, with the other electrons relaxed and the nuclei held, as in the main line of an X-ray photoelectron spectrum (XPS). It counts from the clean face's vacuum level, with the substrate's own lines held where they are on the clean face, as spectra are aligned in practice. A measured spectrum counts from the sample's Fermi level, and so lies several eV lower, so it's the distances between the lines here, the substrate's included, that compare with one. A shift is this line less the other, so that a positive one is a higher binding energy. Its initial-state part is the change in the depth of the shell's Kohn–Sham level without a hole, and its final-state part is the rest, which is negative where the hole is better screened. Satellites, multiplets and vibrations are left out.", "method": "Plane-wave PAW DFT in VASP 6.6.1, in r²SCAN, HSE06 and PBEsol, all on that one structure, with a cutoff of 450 eV, real-space projectors, Gaussian smearing of 0.05 eV, the Γ point, and the Coulomb kernel cut off across the vacuum. The PAW files are O, Si_GW, H, In_d and C. Each energy is the difference of two self-consistent total energies, with and without the hole (ΔSCF). The hole is spherical and has no spin, and the rest of the core is frozen. The runs have no spin. The electron leaves the slab. Our own classical correction turns the thin slab, with a hole in every cell, into a thick solid with one hole. It treats the hole as a charge in a layered dielectric (after Komsa and Pasquarello, Phys. Rev. Lett. 110, 095505, 2013), whose permittivity is the slab's own answer to a field in r²SCAN. With a hole the bands' fillings are held, with few or no empty bands, so VASP's warnings of too few bands and of their order are expected. The energy is minimised until a step gains under 3 meV, or for at most 16 steps (twice, if those still gain over 30), in PBEsol from the ground state's orbitals, and then in each other functional from the last one's. That aims at the state which grows out of the ground state, though where the hole pulls an empty level down, electrons can drift into it. Charges are Bader's, from critic2, and count the hole's own. They're only a rough guide to a shift, since a hole makes its atom's basin swell, and the border between two atoms of one element moves easily. So a species' gain of Bader electrons overstates what the hole draws from the slab, most of all where its atom is bonded to the surface. A bond here is a distance within about 0.4 Å of the sum of two covalent radii.", "scale": "The calculation gives only differences, so each functional is made to match one measured line of each element, which no shift depends on: In 3d5/2 at 443.9 eV from the Fermi level in indium (as given by the X-Ray Data Booklet), with HSE06 made to match r²SCAN on InMe3 gas instead; C 1s at 290.84 eV in CH4 gas (as given by Wang and Chong, 2025); O 1s at 539.9 eV in H2O gas (as given by Ozaki et al., 2016); Si 2p3/2 at 107.1 eV in SiH4 gas (our estimate from the 107.3 eV that Ozaki et al., 2016 give for Si 2p, which we take for the doublet's centre). ", "known_errors": "Our lab check was on OH, water and small molecules on oxides, half of them on TiO₂. r²SCAN missed 14 measured shifts between two lines of one element in one sample by 0.30 eV on average, or 11% of their mean size (HSE06 by 0.31 eV and PBEsol by 0.29 eV), and by 1.1 at most, and had the right sign in 14 of the 14 of 0.2 eV or more. It missed 4 distances between lines of unlike elements by 0.34 eV on average, or 0.16% (HSE06 by 0.26 eV and PBEsol by 0.53 eV), and by 0.5 at most. That met our own marks. It had no case like this one, with such a species on this sort of substrate, so these values' errors may be larger. The scale of In is set in a metallic crystal, and carries over to other materials less well. On such scales r²SCAN's binding energies of gases were off from measurements by -0.1 to +0.1 eV for Sn, -1.2 to -0.3 eV for Ti, -1.1 to -0.3 eV for Cr, +0.3 to +0.4 eV for Fe and +0.2 to +0.9 eV for Co (at most 0.3%), and no other element was tested. A distance between such a line and another element's has that error too, and shifts between like compounds should be surer. On the molecules by which we chose the PAW files, r²SCAN's shifts differed on average from those of all-electron PySCF, whose whole core relaxes, by 0.04 eV for In (2%; 3 molecules; 0.08 eV in the final-state part alone), 0.05 eV for C (1%; 10 molecules; 0.03 eV in the final-state part alone), 0.03 eV for O (2%; 8 molecules; 0.05 eV in the final-state part alone) and 0.18 eV for Si (7%; 6 molecules; 0.11 eV in the final-state part alone). In tests on a few insulators and semiconductors, a line moved by 0.03 eV on average and 0.16 at most with the holes twice as far apart, at the same coverage (21 holes, in PBEsol); by 0.03 eV on average and 0.10 at most with a thicker slab (9 holes, in PBEsol); by 0.01 eV on average and 0.08 at most with a finer k-mesh (15 holes, in PBEsol); by 0.03 eV on average and 0.13 at most with a cutoff of 600 eV and exact projectors (9 holes, in r²SCAN). Between our thin slabs of one compound, the distance of the substrate's own lines from each other varies by up to about 0.4 eV (0.7 in SrTiO₃). No shift of a surface species from a free molecule was checked against measurements, and such a one also has the error of the face's vacuum level. The lines are for this coverage, and include the field of the species in the other cells. In three PBEsol tests outside metals, a quarter of the coverage moved a line by 0.14 to 0.37 eV, or 14 to 27% of the species' change to the vacuum level. A line also depends on its structure: bonds 0.02 Å shorter moved one molecule's Hf 4f by 0.22 eV.", "substrate": {"about": "Its own lines are of a hole on one atom near the clean slab's middle, which is only 4 Å under its outermost atoms, moved by their initial-state shifts to the mean of that element's atoms there.", "binding_energy_eV": {"Si 2p3/2": {"r²SCAN": 108.64, "HSE06": 108.69, "PBEsol": 108.4}, "O 1s": {"r²SCAN": 537.97, "HSE06": 537.95, "PBEsol": 537.94}}, "electronic_permittivity_in_the_slab's_middle_in_r²SCAN": 2.2, "change_of_the_vacuum_level_from_the_clean_face's_in_r²SCAN_eV": -0.27}, "lines": [{"line": "In 3d5/2", "atom": "In1", "which_is": "In in C2H6In, bonded to 2 C, and to 2 O of the surface", "atoms_like_it_with_itself": 1, "bond_lengths_ang": {"C": [2.14, 2.14], "surface O": [2.12, 2.41]}, "height_over_the_clean_face's_outermost_heavy_atom_ang": 1.2, "binding_energy_eV": {"r²SCAN": 450.46, "HSE06": 450.48, "PBEsol": 450.4}, "shifts": [{"from": "free InMe3's In bonded to 3 C", "eV": {"r²SCAN": -0.03, "HSE06": -0.01, "PBEsol": -0.1}, "initial-state_part_in_r²SCAN_eV": 0.57, "final-state_part_in_r²SCAN_eV": -0.6}], "in_r²SCAN": {"bader_charge_without_and_with_the_hole_e": [1.41, 1.82], "species'_gain_of_bader_electrons_with_the_hole": 0.18, "correction_for_the_hole's_images_already_included_eV": 2.19}}, {"line": "C 1s", "atom": "C2", "which_is": "C in C2H6In, bonded to 3 H and In", "atoms_like_it_with_itself": 2, "bond_lengths_ang": {"H": [1.09, 1.09, 1.09], "In": [2.14]}, "height_over_the_clean_face's_outermost_heavy_atom_ang": 2.0, "binding_energy_eV": {"r²SCAN": 289.33, "HSE06": 289.38, "PBEsol": 289.43}, "shifts": [{"from": "free InMe3's C bonded to 3 H and In", "eV": {"r²SCAN": -0.02, "HSE06": -0.01, "PBEsol": -0.05}, "initial-state_part_in_r²SCAN_eV": 0.58, "final-state_part_in_r²SCAN_eV": -0.6}], "in_r²SCAN": {"bader_charge_without_and_with_the_hole_e": [-0.39, -1.2], "species'_gain_of_bader_electrons_with_the_hole": 0.11, "correction_for_the_hole's_images_already_included_eV": 2.25}}, {"line": "O 1s", "atom": "O3", "which_is": "surface O bonded to H and Si, and to In of the species", "atoms_like_it_with_itself": 1, "bond_lengths_ang": {"H": [0.97], "Si": [1.66], "species In": [2.41]}, "hydrogen_bonds": ["donated to O, 2.20 Å from the H"], "height_over_the_clean_face's_outermost_heavy_atom_ang": -0.1, "binding_energy_eV": {"r²SCAN": 539.07, "HSE06": 539.08, "PBEsol": 538.97}, "shifts": [{"from": "the substrate's own line", "eV": {"r²SCAN": 1.1, "HSE06": 1.12, "PBEsol": 1.03}, "initial-state_part_in_r²SCAN_eV": 0.94, "final-state_part_in_r²SCAN_eV": 0.16}], "in_r²SCAN": {"bader_charge_without_and_with_the_hole_e": [-1.47, -0.9], "correction_for_the_hole's_images_already_included_eV": 2.05}}, {"line": "O 1s", "atom": "O4", "which_is": "surface O bonded to Si, and to In of the species", "atoms_like_it_with_itself": 1, "bond_lengths_ang": {"Si": [1.59], "species In": [2.12]}, "hydrogen_bonds": ["accepted from O, 2.07 Å from the H"], "height_over_the_clean_face's_outermost_heavy_atom_ang": -0.4, "binding_energy_eV": {"r²SCAN": 536.08, "HSE06": 536.03, "PBEsol": 536.15}, "shifts": [{"from": "the substrate's own line", "eV": {"r²SCAN": -1.9, "HSE06": -1.92, "PBEsol": -1.8}, "initial-state_part_in_r²SCAN_eV": -1.24, "final-state_part_in_r²SCAN_eV": -0.66}], "in_r²SCAN": {"bader_charge_without_and_with_the_hole_e": [-1.52, -0.86], "correction_for_the_hole's_images_already_included_eV": 2.04}}], "agreement_of_the_functionals": {"shifts_whose_sign_they_agree_on": 2, "shifts_whose_sign_they_disagree_on": 0, "other_shifts_within_0.1_eV_of_zero_in_one_or_more": 2, "their_mean_span": "0.09 eV, or 11% of the shifts' mean size"}, "clean_face's_top_atoms'_binding_energies_in_r²SCAN_eV": ["O bonded to H and Si, 0.3 Å deep: 538.52", "O bonded to 2 Si, 1.3 Å deep: 538.13", "O bonded to 2 Si, 1.9 Å deep: 538.04", "O bonded to 2 Si, 2.9 Å deep: 537.98"], "structure": {"about": "In Å, with z along the outward normal. The atoms with lines are numbered, and the rest of the species and the slab's nearest atoms follow.", "cell_ang": [[12.857, 0.0, 0.0], [-2.052, 12.692, 0.0], [0.0, 0.0, 21.0]], "atoms": ["In1 0.00 0.00 0.00", "C2 0.29 1.97 0.78", "O3 2.03 0.04 -1.31", "O4 -1.35 0.22 -1.62", "H -0.65 2.39 1.15", "H 0.65 2.62 -0.02", "H 1.02 1.95 1.58", "C 0.03 -2.08 0.50", "H -0.78 -2.29 1.20", "H -0.11 -2.67 -0.40", "H 0.97 -2.36 0.96", "H 2.32 -0.89 -1.34", "Si -1.54 -0.60 -2.97", "Si 2.29 0.88 -2.71", "H -1.62 2.25 -1.36", "O 2.51 -0.23 -3.87", "O -1.00 0.33 -4.21", "O 0.95 1.73 -3.00", "O -0.71 -2.01 -3.03", "O 3.55 1.88 -2.58", "O -3.06 -1.08 -3.29", "O -1.81 3.21 -1.33", "O 2.51 -3.07 -1.60", "Si -0.20 1.73 -4.16", "O -1.86 -4.38 -2.55", "Si -0.81 -3.55 -3.47", "O 0.66 -4.16 -3.20", "H 3.42 -3.15 -1.27", "O 4.68 -1.39 -3.01", "O -4.41 1.11 -3.16", "Si 3.55 -1.43 -4.16", "O -1.19 2.98 -3.87"]}, "run_times": ["the ground state of a slab in VASP, in PBEsol and then r²SCAN and then HSE06, with its answer to a field (120 atoms): 1,685 s on 16 vCPUs (AMD EPYC).", "a core hole of a slab in VASP, in PBEsol and then r²SCAN and then HSE06, 4 runs (120 atoms): 659 to 971 s each on 16 vCPUs (AMD EPYC, Intel Xeon)."]}